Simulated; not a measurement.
{"film": "amorphous InGaZnO₄ of low density (5.24 g/cm³)", "defect": "an oxygen vacancy", "method": "Plane-wave PAW DFT in VASP 6.6.1, with the potentials In_d, Ga_d_GW, Zn, O and H, at 450 eV, in a periodic amorphous cell of about 72 metal atoms, made self-consistent at the one k-point (¼, ¼, ¼). Each run begins with a rough one in PBEsol, which in a charged cell gives a BRMIX warning, as it starts from neutral atoms. Every run is a single point at a structure that r²SCAN relaxed in our DFT code, in a cell that a learned potential had quenched. A defect's structure is a minimum from a search about one site. It needn't be the lowest there, nor its charge the stable one. The cell has one defect for about 100 O, and a uniform background cancels any charge. Its O are matched to the perfect film's by the least movement, which also names any vacant site, and a distance from the defect is from the nearest of that site and its H. The O K edge is the absorption of X-rays by one O's 1s electron, in the dipole approximation, as the mean of three polarisations. The cell is made self-consistent, without spin, with a whole 1s electron or half of one taken from that O and from the cell, in the meta-GGA r²SCAN or LAK. With that density held, the empty levels are found at four special k-points. A line's energy is its level, plus the cost in total energy of the whole hole in the same functional, plus one constant for each method, which puts crystalline ZnO's highest peak at 537.6 eV, the median of seven published spectra, which span 1.1 eV. Lines are Gaussians, 1 eV wide at half height, and there are no vibrations or excitations of a second electron. Everything is for 528 to 548 eV. The edge is where the cross-section first reaches 0.25 Mb, the mean energy is weighted by it, and a peak is a maximum that stands out by 3% of the highest. An initial-state shift is the depth of r²SCAN's 1s level with no hole, less the mean in the perfect cell. For that, the levels of the half of the atoms that lie furthest from the defect are aligned with the perfect cell's. The O is the hydroxyl's, or at a vacancy the one within 4 Å whose level the vacancy changes most, up or down. It's compared with the O at the same site of the perfect film. A film's spectrum would be the mean over all its O. The initial-state shifts aren't corrected for the charged defect's periodic images or background. In, Ga and Zn count as bonded to O within 2.65, 2.35 and 2.5 Å, and to H within 2.45, 2.2 and 2.25, and H to O within 1.3.", "film's_making": "The film is modelled by 8 cubic, periodic and stoichiometric cells of 168 atoms, with no surface and no hydrogen of their own. A learned potential cooled each from a melt, at 10 K/ps from 1,900 to 700 K, in a swollen box that it then released, which left it less dense, with wider voids. r²SCAN relaxed the cells to zero pressure, though a cube keeps a shear stress of about 1 GPa, and aged them: it put a vacancy (neutral, and +2) or a proton at each O, or a hydride beside each metal atom, relaxed, undid that and relaxed again, and kept any form that was over 0.04 eV lower with no O–O or metal–metal bond. A wider search can still find lower ones. A sputtered or ALD film isn't made so, and its structure may differ.", "known_errors": "At three sites in r²SCAN with a whole hole, a 3×3×3 mesh in place of the four k-points changed the cross-section by 1% on average, and moved the edge and peaks by at most 0.1 eV, though a faint peak can come or go. No larger cell was tried, and no second code has repeated a spectrum.", "lab_check": "Six measured peaks of crystalline β-Ga₂O₃, In₂O₃ and Mg(OH)₂ were compared with our nearest ones. On the scale that we had fixed beforehand, from the highest peaks of ZnO and MgO, r²SCAN's with a whole hole were 1.0 eV off on average, or 30% of the peaks' spacing, which misses our bar of 15%. That matched different peaks of MgO, so after seeing the spectra we set the scale here on ZnO alone. On it the miss is 0.5 eV (15%) with a whole hole in either functional, which is no fresh test. Half a hole does as well on the oxides, but gives no separate first peak in the hydroxide. The heights weren't checked, and we found no measured spectrum of a film like these or of a defect.", "series": "O K edges: oxygen vacancies in amorphous InGaZnO₄ of low density (5.24 g/cm³)", "cell": {"name": "cell 2, site 87", "atoms_with_no_defect": "In24 Ga24 Zn24 O96", "side_Å": 13.11, "film's_density_g/cm³": 5.24}, "charge": "+2", "metals_about_the_vacant_site_in_the_perfect_film": "In2Zn", "atoms_within_4_Å_of_the_defect_or_described_below,_by_their_numbers_in_this_cell,_xyz_in_Å": "the vacant site: 0.00 0.00 0.00; O 124: -1.07 1.48 -0.06; In 1: -1.87 -0.31 0.62; In 0: 0.99 1.87 -0.12; Zn 63: -0.11 -0.93 -2.10; O 102: -1.28 -1.85 -0.77; O 140: 1.31 0.60 -1.95; O 132: -0.71 -0.37 2.65; O 101: 1.87 -0.10 2.09; Ga 28: 0.86 -1.57 2.56; Zn 64: 0.56 1.17 2.89; O 81: -1.28 0.46 -2.89; O 104: 0.83 -2.91 1.37; O 127: 1.13 2.72 1.77; Zn 51: -0.50 -3.50 0.07; O 164: 3.16 1.77 -0.26; O 158: -2.59 -1.91 1.83; O 122: 0.85 3.26 -1.66; O 77: -3.32 1.10 1.40; In 14: 0.03 2.08 -3.16; Zn 50: -2.96 1.19 -2.14; Ga 24: 3.11 1.11 -2.07; O 80: -3.80 -0.42 -1.12", "about_this_form": ["The film doesn't go back once this defect is undone, so its changes include a lasting rearrangement."], "O": "atom 102", "is": "the most changed O within 4 Å", "neighbours_(and_how_many_O_each_metal_has)": "Zn at 2.01 Å (4 O), Zn at 2.01 Å (4 O), In at 2.15 Å (6 O), In at 2.24 Å (6 O)", "from_the_defect_Å": 2.38, "in_the_perfect_film": "Zn at 1.93 Å (4 O), In at 2.10 Å (6 O), Zn at 2.11 Å (5 O), In at 2.16 Å (5 O)", "moved_from_there_Å": 0.36, "initial-state_shift_in_r²SCAN_eV": 0.63, "of_which_the_change_from_the_perfect_film_eV": 0.93, "absorption_in_the_perfect_film": {"cross-section_in_Mb_at_every_0.5_eV_from_528_eV": {"r²SCAN, whole hole": "0.00 0.00 0.00 0.00 0.00 0.02 0.06 0.14 0.29 0.48 0.74 0.91 0.99 0.88 0.67 0.58 0.57 0.69 0.83 0.88 0.88 0.83 0.73 0.67 0.70 0.71 0.65 0.58 0.50 0.41 0.36 0.32 0.30 0.27 0.26 0.26 0.29 0.29 0.28 0.30 0.31", "r²SCAN, half a hole": "0.00 0.00 0.00 0.00 0.02 0.05 0.11 0.19 0.28 0.46 0.72 0.95 0.99 0.86 0.73 0.63 0.61 0.72 0.86 0.99 1.06 0.97 0.87 0.89 0.93 0.93 0.91 0.79 0.64 0.53 0.47 0.42 0.38 0.33 0.33 0.35 0.34 0.32 0.34 0.35 0.35", "LAK, whole hole": "0.00 0.00 0.00 0.00 0.00 0.02 0.07 0.16 0.29 0.49 0.75 0.93 0.98 0.81 0.62 0.54 0.55 0.69 0.84 0.87 0.85 0.80 0.70 0.65 0.67 0.66 0.60 0.54 0.47 0.40 0.35 0.32 0.30 0.27 0.25 0.27 0.29 0.28 0.28 0.30 0.30"}, "peaks_in_eV_(and_Mb)": {"r²SCAN, whole hole": "534.0 (0.99), 537.8 (0.89), 540.3 (0.72)", "r²SCAN, half a hole": "533.8 (1.00), 538.0 (1.06), 540.6 (0.93)", "LAK, whole hole": "533.9 (0.98), 537.4 (0.87)"}, "edge_eV": {"r²SCAN, whole hole": 531.89, "r²SCAN, half a hole": 531.84, "LAK, whole hole": 531.85}, "mean_energy_eV": {"r²SCAN, whole hole": 538.45, "r²SCAN, half a hole": 538.74, "LAK, whole hole": 538.42}}, "absorption_with_the_defect": {"cross-section_in_Mb_at_every_0.5_eV_from_528_eV": {"r²SCAN, whole hole": "0.00 0.00 0.00 0.00 0.00 0.01 0.04 0.13 0.34 0.66 0.96 1.17 1.18 1.05 0.75 0.56 0.61 0.69 0.74 0.78 0.73 0.64 0.56 0.50 0.49 0.52 0.50 0.43 0.40 0.39 0.37 0.35 0.31 0.32 0.32 0.31 0.32 0.34 0.35 0.36 0.35", "r²SCAN, half a hole": "0.00 0.00 0.00 0.00 0.00 0.03 0.08 0.19 0.36 0.55 0.90 1.23 1.38 1.15 0.81 0.73 0.75 0.77 0.87 0.95 0.93 0.84 0.72 0.66 0.70 0.70 0.61 0.56 0.53 0.50 0.44 0.39 0.38 0.38 0.37 0.36 0.37 0.38 0.39 0.40 0.39", "LAK, whole hole": "0.00 0.00 0.00 0.00 0.00 0.01 0.06 0.15 0.38 0.70 1.00 1.18 1.16 0.99 0.67 0.53 0.59 0.66 0.73 0.77 0.70 0.60 0.54 0.49 0.47 0.49 0.47 0.42 0.39 0.39 0.37 0.34 0.31 0.33 0.33 0.31 0.31 0.33 0.34 0.34 0.33"}, "peaks_in_eV_(and_Mb)": {"r²SCAN, whole hole": "533.7 (1.19), 537.5 (0.78), 540.6 (0.53)", "r²SCAN, half a hole": "533.9 (1.38), 537.6 (0.96), 540.2 (0.71)", "LAK, whole hole": "533.6 (1.19), 537.4 (0.77)"}, "edge_eV": {"r²SCAN, whole hole": 531.84, "r²SCAN, half a hole": 531.68, "LAK, whole hole": 531.76}, "mean_energy_eV": {"r²SCAN, whole hole": 538.23, "r²SCAN, half a hole": 538.39, "LAK, whole hole": 538.17}}, "change_from_the_perfect_film_eV": {"edge": {"r²SCAN, whole hole": -0.04, "r²SCAN, half a hole": -0.16, "LAK, whole hole": -0.09}, "mean energy": {"r²SCAN, whole hole": -0.22, "r²SCAN, half a hole": -0.35, "LAK, whole hole": -0.25}}, "run_times": ["r²SCAN ground state, with core levels and field gradients, in VASP, 2 runs (167 to 168 atoms): 774 to 1,088 s each on 16 vCPUs (AMD EPYC).", "r²SCAN single point with a core hole, and its absorption at that density, in VASP, 2 runs (167 to 168 atoms): 2,031 to 2,827 s each on 16 vCPUs (Intel Xeon).", "r²SCAN single point with half a core hole, and its absorption at that density, in VASP, 2 runs (167 to 168 atoms): 2,192 to 2,839 s each on 16 vCPUs (AMD EPYC).", "LAK single point with a core hole, and its absorption at that density, in VASP, 2 runs (167 to 168 atoms): 2,548 to 3,117 s each on 16 vCPUs (AMD EPYC).", "LAK ground state, with core levels and field gradients, in VASP, 2 runs (167 to 168 atoms): 790 to 921 s each on 16 vCPUs (AMD EPYC)."]}